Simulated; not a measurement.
{"formula": "Y3PdPt2Sn3", "space_group": "P-62m", "property": "Mössbauer parameters", "of": {"nucleus": "119Sn"}, "method": {"name": "r²SCAN", "program": "dft", "known_error": "In our tests its isomer shifts missed 27 measured ones by 0.12 mm/s on average, and its splittings were typically a quarter off, and too large for tin(II)."}, "notes": ["The parameters are for atoms at rest. Velocities are for the γ ray of 23.87 keV. The splitting has the sign of eQVzz, for the excited level's tabulated quadrupole moment Q of −132 mb (Stone, IAEA, INDC(NDS)-0833, 2021).", "The isomer shift is against CaSnO₃ or SnO₂, from the density at the nucleus by a straight line that is fitted to the measured shifts of 27 sites. How well it ranks similar crystals hasn't been tested.", "Spin–orbit coupling is left out, which can move the gradients at and beside Pt and Sn. In our tests it moved some heavy elements' by next to nothing, and Bi's in Bi₂Se₃ by over half."], "structure": {"cell": {"a": 7.478, "c": 4.023}, "sites": [["Y", "3f", 0.4088, 0, 0], ["Pd", "1a", 0, 0, 0], ["Pt", "2d", "1/3", "2/3", 0.5], ["Sn", "3g", 0.743, 0, 0.5]], "relaxed_in": "r²SCAN", "starting_structure": "a calculated one from the Open Quantum Materials Database"}, "values": {"sites": {"Sn": {"isomer_shift_mm_per_s": 1.67, "quadrupole_splitting_mm_per_s": -0.73, "Vzz_1e21_V_per_m2": 8.82, "asymmetry": 0.08, "Vzz_axis": "at right angles to c"}}}, "ground_state": {"method": "r²SCAN", "program": "dft", "energy_above_hull_meV_per_atom": 0, "magnetic_order": "none"}, "notes_on_the_results": {"notes": ["By Löwdin's projections, Sn's valence shell holds 1.35 s and 3.01 p electrons, of which the p orbital along the axis of Vzz holds 0.90 electrons, and the two across it 1.05 each on average. These counts move charge from anions to cations, so they compare only between sites with like neighbours, and to about 0.03 electron. In our tests an imbalance of under 0.2 electron followed the gradient poorly. In a few test crystals an s electron was worth about +3.6 mm/s of shift, and a p electron −0.4."]}, "run_times": {"this_property": ["r²SCAN single point with electric field gradients (9 atoms, 2,420 k-points): 20 s on 16 vCPUs (AMD EPYC).", "r²SCAN single point with electric field gradients (9 atoms, 1,296 k-points): 41 s on 4 vCPUs (AMD EPYC).", "r²SCAN single point (9 atoms, 588 k-points): 29 s on 4 vCPUs (AMD EPYC).", "Together these used 10 vCPU-minutes."]}}